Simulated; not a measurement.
{"formula": "AgGaO2", "space_group": "R-3m", "property": "point defect", "of": {"defect": "Mn on Ga's site"}, "method": {"name": "r²SCAN supercell at one k-point, searched from several starting structures in PBEsol, corrected for its size, and set against HSE06's band edges", "program": "VASP 6.6.1, with our DFT code for the band edges and the permittivity, and pydefect 0.10.1 for the correction", "known_error": "Twenty-nine levels of Ti to Cu, nearly all in tetrahedral semiconductors, were 0.2 eV from measured ones on average, but both in gaps of over 3.5 eV were 0.8 too high; formation energies were 0.5 eV off for Schottky and Frenkel pairs, nearly all in halides, and a like calculation of neutral oxygen vacancies was 0.8 eV off."}, "notes": ["Charges from +4 to 0 were calculated, in a supercell of 72 atoms whose images lie 9.7 Å apart. There, at one mean-value k-point, away from Γ, VASP relaxed 27 defect structures with PBEsol, and then, with r²SCAN, the best at each charge that the defect held. A relaxation stops, often at its first step in the second functional, once it is predicted to gain under 4 meV more in the first or 8 meV in the second, and that gain is counted. One that runs out of steps may have up to 50 meV left. The size correction (after Kumagai and Oba) uses a static permittivity of 8.3 to 11.8 by axis.", "Only the nearest neighbours are listed, so longer bonds may be left out.", "The remaining notes are on the crystal's structure and ground state.", "r²SCAN puts Cu's and Ag's filled d levels too high, so such a compound's gap is typically 0.8 to 1.5 eV too narrow, and can close."], "caution": "Some of these results are doubtful; see the notes after them.", "values": {"stable_charges": null, "transition_levels": null, "formation_energy_with_fermi_level_at_valence_band_top_eV": null, "formation_energy_with_fermi_level_in_mid_gap_eV": null}, "structure": {"cell": {"a": 2.984, "c": 18.626}, "sites": [["Ag", "3a", 0, 0, 0], ["Ga", "3b", 0, 0, 0.5], ["O", "6c", 0, 0, 0.1128]], "relaxed_in": "r²SCAN", "starting_structure": "a calculated one from the Open Quantum Materials Database"}, "ground_state": {"method": "r²SCAN", "program": "our DFT code", "energy_above_hull_meV_per_atom": 0, "magnetic_order": "none"}, "notes_on_the_results": {"notes": ["The band edges are HSE06's, by our DFT code, 2.0 eV apart. Aligned by the mean electrostatic potential, HSE06's valence-band top lies 0.67 eV below r²SCAN's, and its conduction-band bottom 0.26 eV above r²SCAN's, whose gap is 1.09 eV with the supercell's settings. Unless it is said below, a deep level stays put while those edges move, so its depth changes by that edge's shift.", "The defect's levels aren't settled, since at a charge of +1 a run didn't finish or didn't settle.", "The study goes on without counting those runs of the defect, so none of the numbers below is settled. As the Fermi level rises through the gap, the defect's charge goes from +1 to 0. (+1/0) lies 1.67 eV above the valence-band top and 0.35 eV below the conduction-band bottom.", "At a charge of +1, with three unpaired electrons and 93% of the atoms' spin on one Mn, it has 6 O at 1.92 Å, where Ga had 6 O at 1.99 Å. At a charge of 0, with four unpaired electrons and 94% of the atoms' spin on one Mn, it has 6 O at 1.93 to 2.09 Å, where Ga had 6 O at 1.99 Å.", "Formation energy, not settled: −0.18 eV with the Fermi level in mid-gap (−1.19 eV at the valence-band top and 0.48 eV at the conduction-band bottom), with chemical potentials, counted from the elements at 0 K, of −4.13 eV for Mn and −3.80 eV for Ga, in equilibrium with elemental Ag, solid Ga₂O₃ from the Materials Project and solid MnO₂ from the Materials Project. By these energies the crystal can't form from O₂ at 1000 K and 1 bar (−1.10 eV for O), so the growth that needs the least of that gas is taken, whether or not it is the best. Where the energy is below zero, the defect would form until it had moved the Fermi level.", "At a charge of 0 the defect can capture a hole from the valence-band top, which frees 1.67 eV. Its luminescence isn't settled, since its levels aren't, so these numbers are only for information. The atoms then move, by 1.7 amu^½ Å in mass-weighted distance, and give 0.78 eV to phonons, so the emission peaks at 0.90 eV. Of that relaxation, 0.18 eV is the correction for the cell's size, mostly for the ions' polarisation beyond it. The motion and its forces are only those within the cell. By the forces that set off that motion, the phonons' mean energy is 53 meV, and so the Huang–Rhys factor is 15. That makes the band 0.48 eV wide at half its height in the cold, and 0.54 eV at 300 K. The two states' parabolas cross 0.26 eV up, which is the classical barrier to capture without light. Any error in HSE06's gap passes into these energies.", "At a charge of +1 at least one starting structure didn't settle, or rearranged the whole cell, and is left out. Where Mn has a partly filled d or f shell, its levels are less sure, since r²SCAN misplaces such a shell. No run was made at a negative charge, since the search stops where PBEsol shows no level of the defect's own for more electrons, so such a state isn't ruled out."]}, "run_times": {"this_property": ["Our DFT code, r²SCAN single point (4 atoms, 256 k-points): 5 s on 4 vCPUs (AMD EPYC).", "Our DFT code, HSE06 single point with band energies (4 atoms, 432 k-points, bands at 1 k-point): 19 s on 16 vCPUs (AMD EPYC).", "Our DFT code, r²SCAN single point with band energies (4 atoms, 400 k-points, bands at 4 k-points): 6 s on 4 vCPUs (AMD EPYC).", "Our DFT code, r²SCAN DFPT Γ-point phonons, permittivity and Born charges with their ground state (4 atoms, 432 k-points, further k-points of its own for the field's response): 28 s on 4 vCPUs (AMD EPYC).", "pydefect, finite-size charge corrections, 26 runs: 2 to 3 s each on 4 vCPUs, summing to 61 s.", "Its runs, timed or not, include those on the perfect crystal, and any on an element, but not those behind its hull of competing phases."]}}